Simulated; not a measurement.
{"case": "Cl as an interstitial at the interface of Al₀.₂₅Ga₀.₇₅N on GaN(0001)", "method": "The results below are calculated by density functional theory, and not measured. Each follows the name of its functional. The learned potential PET-MAD relaxed 145 starting structures. From its lowest, the roomiest holes and displacements of the best, r²SCAN in our DFT code (PAW, 500 eV, Gaussian smearing of 0.1 eV) relaxed 31 to 0.02 eV/Å on a shifted 4×4 k-mesh, and gave the listed sites' values on 10×10. The cell keeps the clean superlattice's size. HSE06, also in our DFT code, ran on the whole cell at r²SCAN's structures. Its value is its difference from r²SCAN on 4×4, added to r²SCAN's. Taking that on 3×3 instead moves the energies and shifts that are given by up to 0.01 eV. Band edges are the bulk crystal's in the same functional, placed in the cell by the potential at its atoms. A site has spin only where a moment is given, but HSE06 also allows it on the others that have no wide gap. Nothing has spin–orbit coupling.", "check_against_measurements": "Eight partition energies, of B, P and As between Si or Ge and SiGe and of Be and Zn at junctions on GaAs and InP, were compared with values worked out from measured concentrations, after scaling to the measured alloy where that differed. r²SCAN had the preferred side right in all eight and missed them by 0.05 eV (root mean square), and HSE06 by 0.07 eV, against 0.12 eV for guessing no preference. Arsenic was tested only against Ge, and the values on Si are means over two ordered alloys, of which that with 25% Ge gave P no preference. No measurement tested the segregation energies to the interface itself, the shifts, the offsets, any interstitial, any other dopant or host, or any other sort of junction.", "numerical_checks": "In 13 cases at such junctions, r²SCAN single points in VASP came within 0.02 eV of our DFT code's for one segregation energy each and any shift, and a finer k-mesh moved those by up to 0.02 eV. A longer search found no lower site for that energy. In eight more, with Li, Na, Cu, Br, Tl, Pb, Sc and Cd, r²SCAN in VASP came within 0.03 eV.", "limits": "This is one ordered interface at 0 K, with one dopant atom in each cell. It has no steps, dislocations, vacancies, clusters or second phases, which can dominate a real sample, and nothing tests whether so much of the dopant would dissolve.", "interface": "Calculated figures here are r²SCAN's, unless another method is named. The cell is a coherent (0001) superlattice of 23 Å of GaN and 23 Å of Al₀.₂₅Ga₀.₇₅N, in the wurtzite structure, at r²SCAN's lattice constant of GaN (a = 3.183 Å). The Al₀.₂₅Ga₀.₇₅N is stretched by 0.7% in the plane. The Al₀.₂₅Ga₀.₇₅N is an ordered stand-in for the random alloy, in which every N has one Al and three Ga neighbours. The two interfaces have opposite polarisation charges, and the doped one, in the cell's middle, has the Al₀.₂₅Ga₀.₇₅N on the Ga-polar face. In the clean cell no carriers screen those charges, so an electron's energy changes by −0.09 eV/nm upwards through the GaN and by +0.09 through the Al₀.₂₅Ga₀.₇₅N. These fields depend on the layers' thicknesses, and a dopant's carriers can screen them. The atoms and the period were relaxed in r²SCAN from the ideal lattice's sites. No intermixed or stepped interface was tried, and there are no dislocations.", "definitions": "The segregation energy is that of the cell with Cl on the lowest site found at the interface, less that with it on the lowest found in one side's interior, both as an interstitial. It is negative where the dopant prefers the interface, which reaches from about 2.6 Å under the boundary to 2.6 Å over it. The boundary is the height at which GaN, below, meets Al₀.₂₅Ga₀.₇₅N. The energies in sites count from that lowest site at the interface. Every cell is neutral and has one dopant, so in an interior too the dopants form a sheet. Its carriers can pass to the other side, 1 to 2 nm away, so that reference isn't a bulk crystal's at a set Fermi level. The shift is the rise that the dopant gives to the bands of Al₀.₂₅Ga₀.₇₅N against those of GaN, from the electrostatic potential at each side's deep atoms, followed along its slope to the boundary. Only one of the cell's two interfaces is doped. An offset is the edge of Al₀.₂₅Ga₀.₇₅N less that of GaN. It wasn't tried in place of N, Ga or Al, where it may lie lower.", "warnings": ["There is no value at a lower density, so how far the results are from a lone dopant's is untested.", "Some of these results are doubtful; see the notes after them."], "dopant_density_in_1e14_per_cm2": 2.85, "segregation_energy_eV": {"from the interior of GaN": {"r2SCAN": -0.07, "HSE06": -0.08}, "from the interior of Al₀.₂₅Ga₀.₇₅N": {"r2SCAN": -0.09, "HSE06": -0.07}}, "band_offset_shift_eV": {"r2SCAN": 1.11, "HSE06": 1.15}, "lowest_site_at_the_interface": {"relaxed_in": "r2SCAN", "place": "the interface", "sort": "as an interstitial", "height_over_the_boundary_A": -2.5, "neighbours": "3 Ga at 2.11 to 2.47 Å and 1 N at 2.14 Å", "largest_move_of_another_atom_A": 1.0, "moment_muB": {"r2SCAN": 1.0}}, "partition_energy_eV": {"inside Al₀.₂₅Ga₀.₇₅N less inside GaN": {"r2SCAN": 0.02, "HSE06": -0.01}}, "band_offsets_eV": {"r2SCAN": {"clean": {"valence": -0.21, "conduction": 0.32}, "doped": {"valence": 0.9, "conduction": 1.43}}, "HSE06": {"clean": {"valence": -0.21, "conduction": 0.3}, "doped": {"valence": 0.94, "conduction": 1.45}}}, "sites": [{"relaxed_in": "r2SCAN", "place": "the interior of GaN", "sort": "as an interstitial", "height_over_the_boundary_A": -12.9, "neighbours": "3 Ga at 2.10 to 2.48 Å and 1 N at 2.14 Å", "largest_move_of_another_atom_A": 0.9, "moment_muB": {"r2SCAN": 1.0}, "counts_as_the_interface": false, "energy_eV": {"r2SCAN": 0.07, "HSE06": 0.08}}, {"relaxed_in": "r2SCAN", "place": "the interface", "sort": "as an interstitial", "height_over_the_boundary_A": -2.5, "neighbours": "3 Ga at 2.11 to 2.47 Å and 1 N at 2.14 Å", "largest_move_of_another_atom_A": 1.0, "moment_muB": {"r2SCAN": 1.0}, "counts_as_the_interface": true, "energy_eV": {"r2SCAN": 0.0, "HSE06": 0.0}, "band_offset_shift_eV": {"r2SCAN": 1.11, "HSE06": 1.15}}, {"relaxed_in": "r2SCAN", "place": "the interface", "sort": "as an interstitial", "height_over_the_boundary_A": 0.1, "neighbours": "3 Ga at 2.11 to 2.47 Å and 1 N at 2.15 Å", "largest_move_of_another_atom_A": 0.9, "moment_muB": {"r2SCAN": 1.0}, "counts_as_the_interface": true, "energy_eV": {"r2SCAN": 0.07}, "band_offset_shift_eV": {"r2SCAN": 0.93}}, {"relaxed_in": "r2SCAN", "place": "the interface", "sort": "as an interstitial", "height_over_the_boundary_A": 0.1, "neighbours": "2 Ga at 2.11 to 2.52 Å, 1 N at 2.13 Å and 1 Al at 2.36 Å", "largest_move_of_another_atom_A": 0.9, "moment_muB": {"r2SCAN": 1.0}, "counts_as_the_interface": true, "energy_eV": {"r2SCAN": 0.01, "HSE06": -0.01}, "band_offset_shift_eV": {"r2SCAN": 1.05, "HSE06": 1.09}}, {"relaxed_in": "r2SCAN", "place": "the interface", "sort": "as an interstitial", "height_over_the_boundary_A": 0.1, "neighbours": "3 Ga at 2.11 to 2.47 Å and 1 N at 2.14 Å", "largest_move_of_another_atom_A": 1.0, "moment_muB": {"r2SCAN": 1.0}, "counts_as_the_interface": true, "energy_eV": {"r2SCAN": 0.17}, "band_offset_shift_eV": {"r2SCAN": 1.14}}, {"relaxed_in": "r2SCAN", "place": "the interior of Al₀.₂₅Ga₀.₇₅N", "sort": "as an interstitial", "height_over_the_boundary_A": 10.3, "neighbours": "3 Ga at 2.11 to 2.46 Å and 1 N at 2.15 Å", "largest_move_of_another_atom_A": 0.9, "moment_muB": {"r2SCAN": 1.0}, "counts_as_the_interface": false, "energy_eV": {"r2SCAN": 0.2}}, {"relaxed_in": "r2SCAN", "place": "the interior of Al₀.₂₅Ga₀.₇₅N", "sort": "as an interstitial", "height_over_the_boundary_A": 12.9, "neighbours": "2 Ga at 2.12 to 2.52 Å, 1 N at 2.13 Å and 1 Al at 2.36 Å", "largest_move_of_another_atom_A": 0.9, "moment_muB": {"r2SCAN": 1.0}, "counts_as_the_interface": false, "energy_eV": {"r2SCAN": 0.09, "HSE06": 0.07}}], "change_in_an_electrons_potential_energy": {"about": "In r²SCAN, with the dopant on that lowest site: the median over the other atoms in slices of 4 Å, against the deep atoms of GaN.", "height_over_the_boundary_A": [-22, -18, -14, -10, -6, -2, 2, 6, 10, 14, 18, 22], "eV": [0.25, 0.16, 0.06, -0.02, -0.01, 0.25, 0.76, 0.69, 0.59, 0.51, 0.41, 0.33]}, "structures": {"about": "Cartesian positions in Å, both relaxed in r²SCAN. The doped one has the lowest site at the interface, and began from PET-MAD's relaxed structure. Atoms count from 1.", "cell": [[6.3656, 0.0, 0.0], [-3.1828, 5.5127, 0.0], [0.0, 0.0, 46.383]], "boundary_z": 23.05, "clean": ["N -0.001 1.840 0.713", "N -1.591 4.593 0.712", "N 3.182 1.838 0.668", "N 1.589 4.593 0.713", "Ga 1.595 0.922 1.338", "Ga 4.768 0.922 1.338", "Ga -0.001 3.675 1.350", "Ga 3.181 3.670 1.338", "N 1.592 0.920 3.293", "N 4.771 0.920 3.293", "N -0.001 3.675 3.301", "N 3.181 3.673 3.293", "Ga -0.001 1.837 3.931", "Ga -1.594 4.595 3.931", "Ga 3.181 1.838 3.934", "Ga 1.591 4.595 3.931", "N -0.001 1.837 5.886", "N -1.593 4.594 5.886", "N 3.181 1.838 5.888", "N 1.591 4.594 5.886", "Ga 1.590 0.919 6.523", "Ga 4.773 0.919 6.524", "Ga -0.001 3.675 6.521", "Ga 3.181 3.676 6.523", "N 1.590 0.919 8.478", "N 4.773 0.919 8.478", "N -0.002 3.675 8.477", "N 3.181 3.675 8.478", "Ga -0.001 1.838 9.114", "Ga -1.593 4.594 9.114", "Ga 3.181 1.838 9.114", "Ga 1.590 4.594 9.114", "N -0.001 1.838 11.069", "N -1.593 4.594 11.069", "N 3.182 1.838 11.069", "N 1.590 4.594 11.069", "Ga 1.590 0.919 11.705", "Ga 4.773 0.919 11.706", "Ga -0.002 3.675 11.706", "Ga 3.181 3.675 11.705", "N 1.590 0.919 13.660", "N 4.773 0.919 13.660", "N -0.001 3.676 13.660", "N 3.181 3.676 13.660", "Ga -0.001 1.838 14.297", "Ga -1.593 4.594 14.297", "Ga 3.182 1.838 14.297", "Ga 1.590 4.594 14.297", "N -0.001 1.838 16.252", "N -1.592 4.594 16.251", "N 3.181 1.838 16.251", "N 1.590 4.594 16.252", "Ga 1.590 0.919 16.888", "Ga 4.773 0.919 16.888", "Ga -0.001 3.676 16.890", "Ga 3.181 3.676 16.888", "N 1.590 0.919 18.842", "N 4.773 0.919 18.842", "N -0.001 3.676 18.845", "N 3.181 3.676 18.842", "Ga -0.001 1.837 19.480", "Ga -1.594 4.595 19.480", "Ga 3.181 1.838 19.478", "Ga 1.591 4.595 19.480", "N -0.001 1.835 21.436", "N -1.595 4.596 21.436", "N 3.181 1.838 21.430", "N 1.593 4.596 21.436", "Ga 1.592 0.920 22.075", "Ga 4.771 0.920 22.074", "Ga -0.001 3.675 22.064", "Ga 3.182 3.674 22.075", "N 1.621 0.937 24.034", "N 4.742 0.937 24.034", "N -0.001 3.675 24.010", "N 3.182 3.640 24.034", "Ga -0.001 1.838 24.651", "Ga -1.592 4.594 24.651", "Al 3.182 1.838 24.638", "Ga 1.590 4.594 24.651", "N 0.000 1.873 26.607", "N -1.561 4.576 26.607", "N 3.182 1.838 26.532", "N 1.560 4.576 26.607", "Ga 1.597 0.923 27.211", "Ga 4.767 0.923 27.212", "Al 0.000 3.675 27.207", "Ga 3.182 3.668 27.211", "N 1.624 0.938 29.168", "N 4.741 0.938 29.168", "N 0.000 3.675 29.098", "N 3.182 3.637 29.168", "Ga 0.000 1.844 29.773", "Ga -1.586 4.591 29.772", "Al 3.183 1.838 29.773", "Ga 1.586 4.591 29.773", "N 0.000 1.875 31.730", "N -1.559 4.575 31.729", "N 3.183 1.838 31.663", "N 1.559 4.575 31.730", "Ga 1.597 0.922 32.336", "Ga 4.769 0.922 32.336", "Al 0.000 3.675 32.334", "Ga 3.183 3.669 32.336", "N 1.624 0.938 34.292", "N 4.742 0.938 34.292", "N 0.000 3.675 34.224", "N 3.183 3.638 34.292", "Ga 0.000 1.844 34.898", "Ga -1.586 4.591 34.898", "Al 3.183 1.838 34.897", "Ga 1.586 4.591 34.898", "N 0.000 1.876 36.855", "N -1.559 4.575 36.855", "N 3.183 1.838 36.787", "N 1.559 4.575 36.855", "Ga 1.596 0.922 37.460", "Ga 4.769 0.922 37.460", "Al 0.000 3.675 37.459", "Ga 3.182 3.669 37.460", "N 1.623 0.938 39.417", "N 4.742 0.938 39.417", "N 0.000 3.676 39.350", "N 3.182 3.638 39.417", "Ga 0.000 1.844 40.023", "Ga -1.586 4.591 40.023", "Al 3.182 1.838 40.020", "Ga 1.586 4.591 40.023", "N -0.001 1.876 41.980", "N -1.559 4.575 41.980", "N 3.182 1.838 41.909", "N 1.558 4.575 41.980", "Ga 1.597 0.923 42.584", "Ga 4.767 0.923 42.584", "Al -0.001 3.675 42.585", "Ga 3.182 3.668 42.584", "N 1.625 0.939 44.540", "N 4.738 0.939 44.540", "N -0.001 3.675 44.478", "N 3.182 3.635 44.540", "Ga -0.001 1.842 45.144", "Ga -1.589 4.592 45.143", "Al 3.182 1.838 45.152", "Ga 1.587 4.592 45.144"], "doped": ["N -0.007 1.832 0.674", "N -1.597 4.586 0.674", "N 3.175 1.830 0.630", "N 1.582 4.586 0.674", "Ga 1.588 0.914 1.278", "Ga 4.761 0.914 1.278", "Ga -0.008 3.668 1.289", "Ga 3.175 3.662 1.278", "N 1.580 0.909 3.228", "N 4.759 0.909 3.228", "N -0.013 3.665 3.235", "N 3.170 3.663 3.228", "Ga -0.014 1.826 3.844", "Ga -1.606 4.584 3.844", "Ga 3.169 1.827 3.847", "Ga 1.579 4.584 3.844", "N -0.019 1.824 5.794", "N -1.610 4.580 5.794", "N 3.164 1.824 5.795", "N 1.573 4.580 5.794", "Ga 1.572 0.905 6.409", "Ga 4.755 0.905 6.409", "Ga -0.019 3.661 6.410", "Ga 3.163 3.661 6.409", "N 1.568 0.902 8.357", "N 4.749 0.902 8.358", "N -0.024 3.658 8.361", "N 3.158 3.658 8.358", "Ga -0.025 1.818 8.973", "Ga -1.619 4.578 8.973", "Ga 3.158 1.821 8.973", "Ga 1.569 4.578 8.975", "N -0.030 1.812 10.921", "N -1.626 4.577 10.921", "N 3.153 1.818 10.923", "N 1.565 4.576 10.926", "Ga 1.564 0.901 11.543", "Ga 4.741 0.902 11.546", "Ga -0.033 3.653 11.517", "Ga 3.154 3.651 11.546", "N 1.562 0.899 13.497", "N 4.734 0.901 13.501", "N -0.042 3.649 13.451", "N 3.150 3.646 13.501", "Ga -0.031 1.831 14.095", "Ga -1.611 4.566 14.095", "Ga 3.144 1.813 14.144", "Ga 1.536 4.559 14.076", "N -0.033 1.843 16.034", "N -1.601 4.559 16.034", "N 3.138 1.809 16.142", "N 1.507 4.543 16.001", "Ga 1.479 0.851 16.675", "Ga 4.805 0.840 16.618", "Ga -0.043 3.648 16.785", "Ga 3.132 3.738 16.618", "N 1.496 0.861 18.643", "N 4.824 0.818 18.526", "N -0.043 3.648 18.773", "N 3.122 3.765 18.526", "Ga -0.049 1.797 19.449", "Ga -1.649 4.568 19.449", "Ga 3.132 1.806 18.597", "Ga 1.573 4.581 19.408", "N 0.044 1.811 21.487", "N -1.590 4.641 21.487", "N 3.139 1.810 22.549", "N 1.615 4.605 21.449", "Ga 1.532 0.882 22.303", "Ga 4.859 0.856 22.348", "Ga 0.012 3.680 22.143", "Ga 3.173 3.777 22.348", "N 1.590 0.916 24.286", "N 4.858 0.910 24.296", "N 0.036 3.694 24.122", "N 3.219 3.749 24.296", "Ga 0.042 1.871 24.876", "Ga -1.539 4.610 24.876", "Al 3.223 1.858 24.689", "Ga 1.613 4.604 24.890", "N 0.035 1.906 26.812", "N -1.513 4.586 26.812", "N 3.219 1.856 26.643", "N 1.579 4.584 26.819", "Ga 1.647 0.948 27.355", "Ga 4.788 0.948 27.357", "Al 0.032 3.691 27.412", "Ga 3.218 3.668 27.357", "N 1.657 0.954 29.313", "N 4.767 0.954 29.314", "N 0.028 3.689 29.282", "N 3.212 3.647 29.314", "Ga 0.029 1.852 29.905", "Ga -1.563 4.608 29.905", "Al 3.211 1.851 29.909", "Ga 1.619 4.607 29.904", "N 0.024 1.883 31.856", "N -1.538 4.588 31.856", "N 3.207 1.849 31.792", "N 1.585 4.587 31.856", "Ga 1.619 0.932 32.442", "Ga 4.793 0.932 32.442", "Al 0.023 3.686 32.435", "Ga 3.206 3.681 32.442", "N 1.642 0.945 34.393", "N 4.760 0.946 34.392", "N 0.019 3.683 34.321", "N 3.201 3.645 34.392", "Ga 0.018 1.852 34.975", "Ga -1.568 4.598 34.975", "Al 3.201 1.845 34.976", "Ga 1.604 4.598 34.975", "N 0.013 1.880 36.926", "N -1.545 4.580 36.926", "N 3.196 1.842 36.860", "N 1.572 4.580 36.926", "Ga 1.609 0.926 37.509", "Ga 4.782 0.926 37.510", "Al 0.013 3.680 37.510", "Ga 3.196 3.674 37.510", "N 1.632 0.939 39.461", "N 4.750 0.939 39.461", "N 0.008 3.677 39.395", "N 3.191 3.640 39.461", "Ga 0.008 1.845 40.045", "Ga -1.579 4.593 40.045", "Al 3.190 1.839 40.043", "Ga 1.594 4.593 40.045", "N 0.003 1.874 41.996", "N -1.556 4.574 41.996", "N 3.186 1.836 41.926", "N 1.562 4.574 41.997", "Ga 1.600 0.921 42.579", "Ga 4.770 0.921 42.579", "Al 0.002 3.674 42.581", "Ga 3.185 3.666 42.579", "N 1.624 0.935 44.529", "N 4.737 0.935 44.529", "N -0.002 3.671 44.467", "N 3.181 3.631 44.529", "Ga -0.003 1.837 45.110", "Ga -1.591 4.587 45.110", "Al 3.180 1.833 45.121", "Ga 1.585 4.588 45.110", "Cl 3.818 2.202 20.552"]}, "notes_on_the_results": {"warnings": ["In r²SCAN a site at the interface is only 0.07 eV over the interface's lowest and gives a shift of +0.93 eV, so the shift hangs on which is taken.", "The lowest site is interstitial or distorted, so its shift may be mostly its own dipole's, which a like site that points the other way would reverse."]}, "run_times": ["r²SCAN relaxation in our DFT code, 41 runs (144 to 145 atoms): 77 to 2,329 s each on 16 vCPUs (AMD EPYC, Intel Xeon).", "search of the dopant's sites with the learned potential PET-MAD (144 atoms): 400 s on 16 vCPUs (AMD EPYC).", "r²SCAN single point in our DFT code, 7 runs (145 atoms): 403 to 558 s each on 60 vCPUs (Intel Xeon).", "r²SCAN single point in our DFT code, 13 runs (144 to 145 atoms): 50 to 311 s each on 16 vCPUs (AMD EPYC).", "run in our DFT code that needed a larger machine (144 atoms): 211 s on 16 vCPUs (AMD EPYC).", "HSE06 single point in our DFT code, 5 runs (144 to 145 atoms): 93 to 356 s each on 60 vCPUs (AMD EPYC, Intel Xeon).", "HSE06 single point in our DFT code (144 atoms): 199 s on 16 vCPUs (AMD EPYC).", "HSE06 single point in our DFT code, 4 runs (145 atoms): 197 to 218 s each on 32 vCPUs (AMD EPYC).", "r²SCAN band edges of a bulk crystal in our DFT code, 4 runs (4 to 16 atoms): 6 to 23 s each on 16 vCPUs (AMD EPYC).", "HSE06 band edges of a bulk crystal in our DFT code, 2 runs (4 to 16 atoms): 10 to 40 s each on 16 vCPUs (AMD EPYC)."]}